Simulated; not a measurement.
{"material": "PdSi on InAs(001)", "family": "semiconductors under one contact", "design": {"semiconductor": "InAs", "face": "(001)", "contact": "PdSi"}, "name": "PdSi on InAs(001)", "semiconductor": "InAs", "semiconductor_face": "(001)", "contact": "PdSi", "contact_structure": "MnP type", "contact_space_group": "Pnma", "spin": "none, so any magnetic order is left out", "terminating_element": null, "segregated_element": null, "method": "Periodic cells of alternating semiconductor and contact, each with two interfaces and its own orientation of the contact, which takes the strain. The learned potential PET-MAD chose each cell's endings and arrangement. Our DFT code then relaxed all but the semiconductor's middle in r²SCAN (PAW, 480 eV). A barrier joins r²SCAN's Fermi level to the bulk's HSE06 band edges through the electrostatic potential in that middle, with spin–orbit coupling in the valence edge. It and the interface energy are means of the cell's two interfaces. The interface energy is against the bulk semiconductor and the strained contact, whose strain energy is the learned potential's, at the chemical potentials given, which are in the middle of any range that is left free, and against the pure element for any added atoms. That with no reservoir has each cell at the potentials that favour it least, of those that the two crystals allow. A relaxation has settled once its forces are under 0.12 eV/Å and the next step promises under 0.03 eV, or once they are under 0.35 eV/Å and two steps have gained under 0.03 eV.", "check_against_measurements": {"summary": "The calculated electron barriers were compared with 84 published values, for cleanly laid metals and a few silicides on 16 semiconductors, and their difference between two semiconductors under one contact was 0.42 eV off (root mean square), or 0.38 eV without two partly finished cases. Diamond, SiC, GaN and ZnO were then set aside, as their barriers had been 0.6 to 1.2 eV off in separate checks of changing the contact, and on the other eleven it was 0.30 eV off, against 0.58 eV for predicting none, with barriers that were 0.16 eV too low on average, and nearly 0.4 eV on ZnS, ZnTe and CdTe. The difference between two contacts on one III–V crystal was worse than predicting none, and so was that between two nitrides or other such compounds on Si or Ge. On Ge, counting a later comparison, six of the seven contacts that were calculated under 0.35 eV measure 0.49 to 0.60. The ordered alloys, InAs, GaSb, AlSb, AlP, BP, BAs, BeTe, CdSe, the polar faces of CdS, compound contacts on any of these but Si and Ge, hole barriers, interface energies and the effect of changing the face are unchecked.", "properties": {"electron barrier": {"bar": "missed, with an error in a change of 0.42 eV, against a bar of 0.40 and 1.50 for predicting no change, once two partly finished cases are counted", "least_change_taken_as_resolved": "0.45 eV"}}, "failed": {"a barrier's change between two contacts on one III–V crystal": "an error in a change of 0.22 eV, against a bar of 0.40 and 0.17 for predicting no change", "a barrier's change between two nitrides or other such compounds on Si or Ge": "an error in a change of 0.36 eV, against a bar of 0.40 and 0.26 for predicting no change"}}, "notes": ["arsenic's chemical potential is against its layers as r²SCAN relaxed them, which lie much further apart than in grey arsenic", "every interface is clean and at 0 K; the search lets the outer 3 to 4 Å of each crystal mix, which for a reactive metal can take up most or all of the contact, as that may be only 11 Å thick", "the search is short and can miss the lowest arrangement, and the barriers have no image lowering or band bending", "the k-mesh is shifted to leave out the zone's centre, so states at a band's very edge aren't sampled; a negative barrier means that the Fermi level lies in the band, and its size is rough", "VASP supplied the band edges' small steps from the k-mesh to the true extrema, and the spin–orbit shift"], "caution": "Some of these results are doubtful; see the notes after them.", "electron_barrier_eV": -0.39, "hole_barrier_eV": 0.63, "hse06_band_gap_eV": 0.25, "interface_energy_J_per_m2": 0.64, "interface_energy_with_no_reservoir_J_per_m2": 1.2, "values_are": "means over the cells", "cells_without_a_result": 0, "barrier_standard_error_eV": 0.08, "barrier_standard_error_is": "from the 0.14 eV by which such a contact's cells usually scatter", "chemical_potentials_against_the_elements_eV": {"In": -0.39, "As": -0.39, "Pd": -0.51, "Si": -0.51}, "cells": [{"contact_face": "(100)", "contact_strains_percent": [4.6, 1.1], "area_angstrom2": 111.9, "formula": "As48In58Pd60Si50", "electron_barrier_eV": -0.4, "hole_barrier_eV": 0.65, "interface_energy_J_per_m2": 0.68, "k_mesh": [4, 2, 1], "largest_force_eV_per_angstrom": 0.046, "relaxation_settled": true, "thickest_mixed_layer_angstrom": 0.0, "contact_atoms": 110, "contact_atoms_over_3.6_angstrom_from_the_semiconductors": 80, "structure_from_the_learned_potential": {"lattice_angstrom": [[4.319, 8.638, 0.0], [-8.638, 8.638, 0.0], [1.611, 1.788, 42.156]], "species": ["Pd", "Pd", "Pd", "Pd", "Pd", "Pd", "Pd", "Pd", "Pd", "Pd", "Si", "Si", "Si", "Si", "Si", "Si", "Si", "Si", "Si", "Si", "Pd", "Pd", "Pd", "Pd", "Pd", "Pd", "Pd", "Pd", "Pd", "Pd", "In", "In", "In", "In", "In", "In", "In", "In", "As", "As", "As", "As", "As", "As", "In", "In", "In", "In", "In", "In", "As", "As", "As", "As", "As", "As", "In", "In", "In", "In", "In", "In", "As", "As", "As", "As", "As", "As", "In", "In", "In", "In", "In", "In", "As", "As", "As", "As", "As", "As", "In", "In", "In", "In", "In", "In", "As", "As", "As", "As", "As", "As", "In", "In", "In", "In", "In", "In", "As", "As", "As", "As", "As", "As", "In", "In", "In", "In", "In", "In", "As", "As", "As", "As", "As", "As", "In", "In", "In", "In", "In", "In", "As", "As", "As", "As", "As", "As", "In", "In", "In", "In", "In", "In", "In", "In", "Pd", "Pd", "Pd", "Pd", "Pd", "Pd", "Pd", "Pd", "Pd", "Pd", "Si", "Si", "Si", "Si", "Si", "Si", "Si", "Si", "Si", "Si", "Pd", "Pd", "Pd", "Pd", "Pd", "Pd", "Pd", "Pd", "Pd", "Pd", "Si", "Si", "Si", "Si", "Si", "Si", "Si", "Si", "Si", "Si", "Pd", "Pd", "Pd", "Pd", "Pd", "Pd", "Pd", "Pd", "Pd", "Pd", "Si", "Si", "Si", "Si", "Si", "Si", "Si", "Si", "Si", "Si", "Pd", "Pd", "Pd", "Pd", "Pd", "Pd", "Pd", "Pd", "Pd", "Pd", "Si", "Si", "Si", "Si", "Si", "Si", "Si", "Si", "Si", "Si"], "cartesian_positions_angstrom": [[-5.092, 14.338, -16.345], [2.707, 9.15, -16.32], [-2.32, 13.285, -16.288], [-2.488, 3.939, -16.279], [-7.51, 8.075, -16.282], [-1.437, 9.819, -16.263], [-4.227, 10.901, -16.254], [0.251, 2.877, -16.253], [-0.617, 6.321, -16.247], [-3.356, 7.45, -16.246], [1.636, 7.026, -15.28], [-4.309, 5.333, -15.252], [-6.155, 12.229, -15.182], [-5.199, 8.784, -15.172], [0.93, 10.463, -15.146], [-2.612, 11.384, -14.441], [-3.581, 14.887, -14.43], [-0.122, 0.92, -14.416], [-1.792, 7.845, -14.357], [-0.974, 4.414, -14.36], [-5.847, 14.208, -13.726], [1.969, 8.792, -13.65], [-1.712, 13.547, -13.625], [-3.286, 3.764, -13.621], [-0.816, 9.942, -13.597], [-4.999, 10.725, -13.592], [-6.904, 8.3, -13.577], [-4.078, 7.164, -13.55], [-0.005, 6.475, -13.532], [0.761, 2.959, -13.527], [-4.07, 12.885, -12.167], [-3.165, 9.42, -12.159], [-1.53, 2.256, -11.902], [-2.069, 6.226, -11.734], [-0.713, 11.688, -11.633], [-5.845, 6.675, -11.519], [1.719, 6.481, -11.442], [-6.563, 10.744, -11.366], [2.193, 8.754, -10.161], [-2.112, 4.171, -10.046], [-2.16, 13.154, -9.931], [-2.196, 8.349, -9.965], [2.123, 4.339, -9.862], [-6.483, 8.624, -9.852], [0.044, 8.699, -8.539], [4.218, 8.618, -8.442], [-4.279, 8.586, -8.368], [-0.048, 4.328, -8.336], [-4.223, 4.297, -8.376], [-4.382, 12.956, -8.301], [-0.011, 2.129, -6.883], [-0.001, 6.552, -6.922], [-0.004, 10.771, -6.901], [-4.317, 6.442, -6.856], [-4.3, 10.759, -6.877], [-4.318, 15.143, -6.87], [-6.478, 6.478, -5.344], [-6.478, 10.797, -5.344], [2.16, 6.478, -5.344], [-2.16, 2.16, -5.344], [-2.16, 6.478, -5.344], [-2.16, 10.797, -5.344], [-6.478, 8.638, -3.818], [-6.478, 12.957, -3.818], [2.16, 8.638, -3.818], [-2.16, 4.319, -3.818], [-2.16, 8.638, -3.818], [-2.16, 12.957, -3.818], [0.0, 12.957, -2.29], [-4.319, 8.638, -2.29], [-4.319, 12.957, -2.29], [-4.319, 17.276, -2.29], [0.0, 4.319, -2.29], [0.0, 8.638, -2.29], [-4.319, 6.478, -0.764], [-4.319, 10.797, -0.764], [-4.319, 15.116, -0.764], [0.0, 2.16, -0.764], [0.0, 6.478, -0.764], [0.0, 10.797, -0.764], [-2.16, 2.16, 0.764], [-2.16, 6.478, 0.764], [-2.16, 10.797, 0.764], [-2.16, 15.116, 0.764], [-6.478, 10.797, 0.764], [2.16, 6.478, 0.764], [-2.16, 4.319, 2.29], [-2.16, 8.638, 2.29], [-2.16, 12.957, 2.29], [-6.478, 8.638, 2.29], [-6.478, 12.957, 2.29], [2.16, 8.638, 2.29], [-4.319, 17.276, 3.818], [0.0, 4.319, 3.818], [0.0, 8.638, 3.818], [0.0, 12.957, 3.818], [-4.319, 8.638, 3.818], [-4.319, 12.957, 3.818], [0.0, 2.16, 5.344], [0.0, 6.478, 5.344], [0.0, 10.797, 5.344], [-4.319, 6.478, 5.344], [-4.319, 10.797, 5.344], [-4.319, 15.116, 5.344], [-2.167, 15.139, 6.874], [-6.481, 10.799, 6.88], [2.16, 6.453, 6.883], [2.17, 10.795, 6.833], [-2.157, 6.501, 6.846], [-2.168, 10.816, 6.854], [-2.175, 4.323, 8.342], [2.295, 8.658, 8.36], [-2.158, 8.652, 8.391], [-2.215, 12.97, 8.399], [2.058, 4.293, 8.454], [-6.482, 8.644, 8.46], [0.089, 8.684, 9.747], [-0.005, 12.948, 9.826], [-4.392, 12.98, 9.908], [-4.302, 8.682, 9.932], [-0.14, 4.217, 9.992], [-8.601, 8.699, 10.053], [0.282, 6.517, 11.239], [0.079, 10.787, 11.373], [-4.347, 6.403, 11.499], [-4.36, 15.116, 11.533], [-4.335, 10.837, 11.543], [-0.161, 2.16, 11.718], [-2.006, 11.161, 12.953], [-2.256, 14.556, 12.98], [-6.544, 11.414, 13.048], [-1.038, 7.638, 13.148], [2.201, 6.412, 13.202], [1.914, 10.268, 13.332], [-3.167, 5.114, 13.614], [-4.259, 8.61, 13.652], [-0.081, 2.292, 14.993], [1.024, 8.209, 14.995], [-1.887, 9.28, 15.015], [-2.68, 12.732, 15.056], [0.104, 11.62, 15.062], [-3.528, 16.082, 15.066], [-0.915, 5.692, 15.077], [1.932, 4.55, 15.116], [-5.105, 6.434, 15.216], [-5.999, 9.913, 15.242], [3.291, 8.822, 15.801], [-1.902, 3.593, 15.857], [-4.534, 14.029, 15.877], [-3.71, 10.66, 15.925], [-2.758, 7.071, 15.948], [0.815, 6.276, 16.613], [-0.143, 9.722, 16.652], [-0.992, 13.142, 16.726], [-6.235, 7.98, 16.76], [-7.113, 11.424, 16.772], [-2.425, 8.994, 17.708], [-0.733, 2.041, 17.722], [1.711, 8.378, 17.71], [-3.297, 12.474, 17.739], [-4.194, 15.907, 17.754], [0.866, 11.808, 17.754], [-1.564, 5.537, 17.754], [-6.062, 13.56, 17.773], [-4.328, 6.627, 17.828], [-5.188, 10.089, 17.839], [-0.575, 7.644, 18.635], [-1.445, 11.104, 18.654], [-2.322, 14.582, 18.683], [-7.506, 9.373, 18.682], [0.262, 4.182, 18.671], [-3.181, 5.059, 19.495], [-4.031, 8.526, 19.5], [-4.903, 11.982, 19.501], [2.841, 6.788, 19.491], [1.99, 10.235, 19.488], [-0.889, 5.766, 20.446], [-1.748, 9.218, 20.433], [-2.615, 12.67, 20.448], [-3.492, 16.12, 20.452], [-0.035, 2.304, 20.44], [-5.048, 6.402, 20.487], [-5.915, 9.853, 20.487], [1.857, 4.662, 20.466], [0.991, 8.124, 20.447], [0.135, 11.579, 20.462], [-2.745, 7.108, 21.416], [-3.611, 10.558, 21.412], [-4.488, 14.0, 21.412], [3.277, 8.82, 21.407], [-1.893, 3.645, 21.407], [-1.024, 13.15, 22.232], [-6.209, 7.965, 22.224], [-7.078, 11.411, 22.222], [0.702, 6.234, 22.226], [-0.163, 9.694, 22.227], [-1.594, 5.532, 23.17], [-2.449, 9.004, 23.182], [-3.319, 12.447, 23.186], [-4.199, 15.888, 23.154], [-0.739, 2.065, 23.156], [-4.341, 6.633, 23.187], [-5.204, 10.086, 23.187], [-6.08, 13.518, 23.193], [1.686, 8.347, 23.192], [0.834, 11.811, 23.19], [-0.606, 7.649, 24.154], [-1.455, 11.122, 24.166], [-2.324, 14.562, 24.14], [-7.504, 9.37, 24.123], [0.264, 4.186, 24.134], [-3.182, 5.071, 24.971], [-4.041, 8.531, 24.973], [-4.909, 11.972, 24.985], [2.85, 6.767, 24.962], [1.988, 10.235, 24.956]]}, "structure_relaxed_in_r2scan": {"lattice_angstrom": [[4.319, 8.638, 0.0], [-8.638, 8.638, 0.0], [1.611, 1.783, 42.166]], "species": ["Pd", "Pd", "Pd", "Pd", "Pd", "Pd", "Pd", "Pd", "Pd", "Pd", "Si", "Si", "Si", "Si", "Si", "Si", "Si", "Si", "Si", "Si", "Pd", "Pd", "Pd", "Pd", "Pd", "Pd", "Pd", "Pd", "Pd", "Pd", "In", "In", "In", "In", "In", "In", "In", "In", "As", "As", "As", "As", "As", "As", "In", "In", "In", "In", "In", "In", "As", "As", "As", "As", "As", "As", "In", "In", "In", "In", "In", "In", "As", "As", "As", "As", "As", "As", "In", "In", "In", "In", "In", "In", "As", "As", "As", "As", "As", "As", "In", "In", "In", "In", "In", "In", "As", "As", "As", "As", "As", "As", "In", "In", "In", "In", "In", "In", "As", "As", "As", "As", "As", "As", "In", "In", "In", "In", "In", "In", "As", "As", "As", "As", "As", "As", "In", "In", "In", "In", "In", "In", "As", "As", "As", "As", "As", "As", "In", "In", "In", "In", "In", "In", "In", "In", "Pd", "Pd", "Pd", "Pd", "Pd", "Pd", "Pd", "Pd", "Pd", "Pd", "Si", "Si", "Si", "Si", "Si", "Si", "Si", "Si", "Si", "Si", "Pd", "Pd", "Pd", "Pd", "Pd", "Pd", "Pd", "Pd", "Pd", "Pd", "Si", "Si", "Si", "Si", "Si", "Si", "Si", "Si", "Si", "Si", "Pd", "Pd", "Pd", "Pd", "Pd", "Pd", "Pd", "Pd", "Pd", "Pd", "Si", "Si", "Si", "Si", "Si", "Si", "Si", "Si", "Si", "Si", "Pd", "Pd", "Pd", "Pd", "Pd", "Pd", "Pd", "Pd", "Pd", "Pd", "Si", "Si", "Si", "Si", "Si", "Si", "Si", "Si", "Si", "Si"], "cartesian_positions_angstrom": [[-5.095, 14.32, -16.33], [2.699, 9.143, -16.323], [-2.306, 13.298, -16.283], [-2.475, 3.955, -16.272], [-7.514, 8.103, -16.295], [-1.422, 9.871, -16.253], [-4.225, 10.88, -16.217], [0.268, 2.88, -16.247], [-0.606, 6.344, -16.239], [-3.351, 7.444, -16.214], [1.64, 7.008, -15.309], [-4.298, 5.332, -15.25], [-6.137, 12.215, -15.156], [-5.194, 8.766, -15.174], [0.94, 10.451, -15.172], [-2.598, 11.377, -14.393], [-3.559, 14.849, -14.438], [-0.11, 0.878, -14.446], [-1.773, 7.834, -14.322], [-0.942, 4.415, -14.401], [-5.819, 14.242, -13.728], [1.98, 8.777, -13.665], [-1.694, 13.544, -13.625], [-3.257, 3.735, -13.638], [-0.789, 9.929, -13.607], [-5.019, 10.692, -13.575], [-6.914, 8.24, -13.612], [-4.057, 7.143, -13.528], [0.015, 6.448, -13.545], [0.729, 2.922, -13.549], [-4.09, 12.875, -12.188], [-3.151, 9.4, -12.17], [-1.517, 2.228, -11.919], [-2.025, 6.289, -11.719], [-0.725, 11.681, -11.659], [-5.835, 6.71, -11.528], [1.732, 6.474, -11.447], [-6.564, 10.77, -11.363], [2.2, 8.749, -10.151], [-2.167, 4.18, -10.081], [-2.214, 13.169, -9.992], [-2.168, 8.39, -9.931], [2.067, 4.346, -9.832], [-6.471, 8.641, -9.831], [0.056, 8.716, -8.534], [4.225, 8.604, -8.448], [-4.265, 8.604, -8.374], [-0.096, 4.321, -8.339], [-4.251, 4.32, -8.398], [-4.41, 12.97, -8.324], [-0.017, 2.119, -6.872], [-0.005, 6.553, -6.906], [-0.004, 10.796, -6.889], [-4.322, 6.456, -6.85], [-4.304, 10.778, -6.868], [-4.32, 15.141, -6.852], [-6.478, 6.478, -5.344], [-6.478, 10.797, -5.344], [2.16, 6.478, -5.344], [-2.16, 2.16, -5.344], [-2.16, 6.478, -5.344], [-2.16, 10.797, -5.344], [-6.478, 8.638, -3.818], [-6.478, 12.957, -3.818], [2.16, 8.638, -3.818], [-2.16, 4.319, -3.818], [-2.16, 8.638, -3.818], [-2.16, 12.957, -3.818], [0.0, 12.957, -2.29], [-4.319, 8.638, -2.29], [-4.319, 12.957, -2.29], [-4.319, 17.276, -2.29], [0.0, 4.319, -2.29], [0.0, 8.638, -2.29], [-4.319, 6.478, -0.764], [-4.319, 10.797, -0.764], [-4.319, 15.116, -0.764], [0.0, 2.16, -0.764], [0.0, 6.478, -0.764], [0.0, 10.797, -0.764], [-2.16, 2.16, 0.764], [-2.16, 6.478, 0.764], [-2.16, 10.797, 0.764], [-2.16, 15.116, 0.764], [-6.478, 10.797, 0.764], [2.16, 6.478, 0.764], [-2.16, 4.319, 2.29], [-2.16, 8.638, 2.29], [-2.16, 12.957, 2.29], [-6.478, 8.638, 2.29], [-6.478, 12.957, 2.29], [2.16, 8.638, 2.29], [-4.319, 17.276, 3.818], [0.0, 4.319, 3.818], [0.0, 8.638, 3.818], [0.0, 12.957, 3.818], [-4.319, 8.638, 3.818], [-4.319, 12.957, 3.818], [0.0, 2.16, 5.344], [0.0, 6.478, 5.344], [0.0, 10.797, 5.344], [-4.319, 6.478, 5.344], [-4.319, 10.797, 5.344], [-4.319, 15.116, 5.344], [-2.166, 15.133, 6.879], [-6.478, 10.806, 6.892], [2.16, 6.45, 6.892], [2.17, 10.794, 6.839], [-2.16, 6.503, 6.853], [-2.17, 10.811, 6.869], [-2.177, 4.326, 8.33], [2.284, 8.658, 8.344], [-2.19, 8.645, 8.39], [-2.209, 12.97, 8.392], [2.055, 4.298, 8.454], [-6.497, 8.644, 8.439], [0.072, 8.683, 9.737], [0.003, 12.942, 9.838], [-4.382, 12.995, 9.92], [-4.338, 8.673, 9.96], [-0.158, 4.244, 10.012], [-8.613, 8.705, 10.052], [0.308, 6.539, 11.221], [0.06, 10.775, 11.346], [-4.344, 6.387, 11.52], [-4.366, 15.136, 11.517], [-4.359, 10.849, 11.515], [-0.172, 2.165, 11.696], [-2.027, 11.1, 12.956], [-2.261, 14.555, 12.984], [-6.554, 11.381, 13.058], [-1.032, 7.572, 13.176], [2.209, 6.433, 13.218], [1.904, 10.27, 13.313], [-3.157, 5.116, 13.669], [-4.236, 8.584, 13.725], [-0.061, 2.269, 15.022], [1.065, 8.218, 15.001], [-1.86, 9.279, 15.032], [-2.665, 12.713, 15.042], [0.145, 11.613, 15.078], [-3.522, 16.045, 15.075], [-0.91, 5.696, 15.122], [1.922, 4.544, 15.105], [-5.093, 6.406, 15.223], [-6.012, 9.896, 15.248], [3.323, 8.8, 15.826], [-1.876, 3.588, 15.874], [-4.537, 13.982, 15.835], [-3.704, 10.665, 15.894], [-2.746, 7.071, 15.949], [0.832, 6.269, 16.623], [-0.128, 9.702, 16.664], [-0.984, 13.12, 16.729], [-6.222, 7.965, 16.761], [-7.1, 11.422, 16.784], [-2.412, 9.008, 17.697], [-0.728, 2.08, 17.718], [1.72, 8.364, 17.703], [-3.282, 12.493, 17.721], [-4.182, 15.911, 17.743], [0.865, 11.796, 17.75], [-1.559, 5.568, 17.766], [-6.051, 13.554, 17.754], [-4.337, 6.627, 17.83], [-5.182, 10.083, 17.827], [-0.579, 7.661, 18.646], [-1.446, 11.122, 18.653], [-2.328, 14.594, 18.697], [-7.515, 9.382, 18.691], [0.261, 4.207, 18.684], [-3.185, 5.062, 19.494], [-4.031, 8.531, 19.498], [-4.899, 11.989, 19.492], [2.842, 6.798, 19.487], [1.992, 10.249, 19.49], [-0.886, 5.774, 20.45], [-1.741, 9.237, 20.43], [-2.608, 12.667, 20.447], [-3.488, 16.121, 20.458], [-0.03, 2.304, 20.441], [-5.056, 6.4, 20.491], [-5.916, 9.869, 20.481], [1.861, 4.67, 20.46], [0.992, 8.137, 20.443], [0.134, 11.584, 20.464], [-2.738, 7.128, 21.427], [-3.593, 10.557, 21.43], [-4.469, 13.998, 21.427], [3.29, 8.818, 21.426], [-1.886, 3.65, 21.419], [-1.016, 13.162, 22.232], [-6.195, 7.961, 22.217], [-7.064, 11.406, 22.222], [0.714, 6.237, 22.215], [-0.156, 9.702, 22.224], [-1.585, 5.543, 23.183], [-2.441, 9.019, 23.215], [-3.32, 12.452, 23.211], [-4.201, 15.879, 23.172], [-0.742, 2.072, 23.158], [-4.329, 6.635, 23.187], [-5.193, 10.074, 23.187], [-6.074, 13.524, 23.204], [1.685, 8.347, 23.207], [0.834, 11.816, 23.207], [-0.611, 7.665, 24.172], [-1.456, 11.136, 24.198], [-2.327, 14.556, 24.169], [-7.511, 9.36, 24.124], [0.266, 4.187, 24.14], [-3.178, 5.098, 24.968], [-4.052, 8.543, 24.977], [-4.91, 11.974, 24.984], [2.845, 6.769, 24.969], [1.978, 10.256, 24.954]]}}, {"contact_face": "(100)", "contact_strains_percent": [6.2, -0.4], "area_angstrom2": 111.9, "formula": "As49In56Pd71Si60", "electron_barrier_eV": -0.29, "hole_barrier_eV": 0.54, "interface_energy_J_per_m2": 0.64, "k_mesh": [4, 2, 1], "largest_force_eV_per_angstrom": 0.059, "relaxation_settled": true, "thickest_mixed_layer_angstrom": 0.1, "contact_atoms": 131, "contact_atoms_over_3.6_angstrom_from_the_semiconductors": 100, "structure_from_the_learned_potential": {"lattice_angstrom": [[4.319, 4.319, 0.0], [-12.957, 12.957, 0.0], [6.292, -6.565, 44.676]], "species": ["Pd", "Pd", "Pd", "Pd", "Pd", "Pd", "Pd", "Pd", "Pd", "Pd", "Si", "Si", "Si", "Si", "Si", "Si", "Si", "Si", "Si", "Si", "Pd", "Pd", "Pd", "Pd", "Pd", "Pd", "Pd", "Pd", "Pd", "Pd", "In", "In", "Pd", "In", "In", "In", "In", "In", "As", "As", "As", "As", "As", "As", "In", "In", "In", "In", "In", "In", "As", "As", "As", "As", "As", "As", "In", "In", "In", "In", "In", "In", "As", "As", "As", "As", "As", "As", "In", "In", "In", "In", "In", "In", "As", "As", "As", "As", "As", "As", "In", "In", "In", "In", "In", "In", "As", "As", "As", "As", "As", "As", "In", "In", "In", "In", "In", "In", "As", "As", "As", "As", "As", "As", "In", "In", "In", "In", "In", "In", "As", "As", "As", "As", "As", "As", "In", "In", "In", "In", "In", "In", "As", "As", "As", "As", "As", "As", "In", "In", "In", "In", "In", "In", "In", "As", "Pd", "Pd", "Pd", "Pd", "Pd", "Pd", "Pd", "Pd", "Pd", "Pd", "Si", "Si", "Si", "Si", "Si", "Si", "Si", "Si", "Si", "Si", "Pd", "Pd", "Pd", "Pd", "Pd", "Pd", "Pd", "Pd", "Pd", "Pd", "Si", "Si", "Si", "Si", "Si", "Si", "Si", "Si", "Si", "Si", "Pd", "Pd", "Pd", "Pd", "Pd", "Pd", "Pd", "Pd", "Pd", "Pd", "Si", "Si", "Si", "Si", "Si", "Si", "Si", "Si", "Si", "Si", "Pd", "Pd", "Pd", "Pd", "Pd", "Pd", "Pd", "Pd", "Pd", "Pd", "Si", "Si", "Si", "Si", "Si", "Si", "Si", "Si", "Si", "Si", "Pd", "Pd", "Pd", "Pd", "Pd", "Pd", "Pd", "Pd", "Pd", "Pd", "Si", "Si", "Si", "Si", "Si", "Si", "Si", "Si", "Si", "Si"], "cartesian_positions_angstrom": [[-11.553, 14.104, -16.153], [-3.801, 6.306, -16.152], [-8.875, 11.479, -16.129], [-1.173, 3.714, -16.121], [-3.421, 9.265, -16.115], [-8.59, 14.473, -16.097], [-6.354, 8.974, -16.082], [-0.818, 6.659, -16.083], [-5.962, 11.886, -16.042], [1.756, 4.117, -16.017], [-11.175, 11.76, -15.108], [-6.101, 6.64, -15.052], [-3.55, 4.066, -15.031], [-8.578, 9.221, -14.933], [-0.815, 1.414, -14.916], [-2.658, 7.467, -14.333], [-10.38, 15.254, -14.309], [-7.778, 12.653, -14.238], [-5.244, 10.116, -14.152], [-0.081, 4.808, -14.128], [-1.862, 3.197, -13.535], [-9.449, 11.028, -13.49], [-11.848, 13.47, -13.501], [-4.359, 5.887, -13.496], [-6.823, 8.315, -13.424], [-8.148, 14.896, -13.426], [-2.987, 9.682, -13.435], [-0.485, 7.098, -13.389], [2.238, 4.507, -13.29], [-5.569, 12.364, -13.293], [-7.32, 10.703, -11.779], [-0.218, 1.905, -11.695], [-0.319, 4.668, -11.65], [-2.581, 6.571, -11.518], [-9.978, 14.879, -11.453], [-5.915, 6.507, -11.369], [-6.565, 15.017, -11.26], [1.072, 6.927, -11.241], [2.262, 4.333, -10.244], [-6.518, 8.722, -10.068], [-6.509, 12.709, -10.023], [-2.208, 8.687, -9.93], [-10.71, 12.91, -9.813], [-2.206, 4.517, -9.782], [-4.335, 12.859, -8.485], [-4.389, 8.749, -8.44], [0.144, 4.301, -8.469], [-0.004, 0.006, -8.399], [-8.543, 12.86, -8.304], [-0.132, 8.68, -8.264], [-8.636, 10.676, -6.875], [-8.635, 15.1, -6.893], [-4.337, 6.576, -6.881], [-4.321, 10.812, -6.848], [0.005, 2.172, -6.903], [0.019, 6.444, -6.895], [-2.16, 10.797, -5.344], [-6.478, 10.797, -5.344], [2.16, 6.478, -5.344], [-2.16, 6.478, -5.344], [-10.797, 10.797, -5.344], [2.16, 2.16, -5.344], [-6.478, 8.638, -3.818], [-6.478, 12.957, -3.818], [-2.16, 4.319, -3.818], [-2.16, 8.638, -3.818], [-10.797, 12.957, -3.818], [2.16, 4.319, -3.818], [0.0, 8.638, -2.29], [-4.319, 8.638, -2.29], [-8.638, 17.276, -2.29], [0.0, 4.319, -2.29], [-4.319, 12.957, -2.29], [-8.638, 12.957, -2.29], [-4.319, 6.478, -0.764], [-4.319, 10.797, -0.764], [0.0, 2.16, -0.764], [0.0, 6.478, -0.764], [-8.638, 10.797, -0.764], [-8.638, 15.116, -0.764], [2.16, 6.478, 0.764], [-2.16, 6.478, 0.764], [-10.797, 10.797, 0.764], [2.16, 2.16, 0.764], [-2.16, 10.797, 0.764], [-6.478, 10.797, 0.764], [-2.16, 4.319, 2.29], [-2.16, 8.638, 2.29], [-10.797, 12.957, 2.29], [2.16, 4.319, 2.29], [-6.478, 8.638, 2.29], [-6.478, 12.957, 2.29], [-8.638, 17.276, 3.818], [0.0, 4.319, 3.818], [-4.319, 12.957, 3.818], [-8.638, 12.957, 3.818], [0.0, 8.638, 3.818], [-4.319, 8.638, 3.818], [0.0, 2.16, 5.344], [0.0, 6.478, 5.344], [-8.638, 10.797, 5.344], [-8.638, 15.116, 5.344], [-4.319, 6.478, 5.344], [-4.319, 10.797, 5.344], [-10.794, 10.816, 6.875], [2.161, 2.192, 6.88], [-2.167, 10.771, 6.853], [-6.472, 10.81, 6.862], [2.161, 6.46, 6.851], [-2.168, 6.505, 6.86], [-2.172, 4.31, 8.338], [-6.482, 8.619, 8.356], [-6.353, 12.963, 8.388], [-2.243, 8.645, 8.414], [-10.845, 12.991, 8.429], [2.181, 4.345, 8.463], [-8.578, 12.982, 9.753], [-4.345, 4.338, 9.816], [-0.046, 4.35, 9.882], [-4.425, 8.606, 9.969], [-8.523, 8.568, 10.002], [-0.004, 0.088, 10.054], [-8.455, 15.057, 11.387], [-0.167, 6.514, 11.386], [-8.414, 10.889, 11.345], [-4.318, 6.399, 11.45], [-4.376, 10.726, 11.596], [-0.091, 2.329, 11.618], [-2.12, 9.911, 12.845], [-10.526, 10.726, 12.852], [-2.398, 2.648, 12.904], [-2.216, 6.428, 13.122], [-6.518, 11.453, 13.224], [-9.43, 13.982, 13.593], [1.311, 3.537, 13.574], [-6.93, 8.483, 13.602], [-2.982, 4.407, 14.939], [-8.466, 9.836, 15.007], [-0.573, 1.895, 15.029], [-7.016, 13.552, 15.016], [-10.877, 12.23, 15.039], [-4.31, 11.181, 15.058], [-1.832, 8.394, 15.064], [-5.602, 7.014, 15.093], [0.859, 5.774, 15.122], [-9.54, 16.234, 15.191], [-6.022, 9.41, 15.756], [-0.822, 4.142, 15.867], [-3.37, 6.637, 15.861], [-11.28, 14.499, 15.886], [-8.67, 11.991, 15.946], [-0.035, 7.557, 16.578], [-5.212, 12.791, 16.659], [-2.604, 10.141, 16.648], [2.549, 4.995, 16.752], [-7.818, 15.324, 16.682], [-4.878, 10.475, 17.672], [-7.823, 10.094, 17.692], [-2.678, 4.904, 17.686], [-0.092, 2.341, 17.735], [-10.468, 12.724, 17.729], [-2.282, 7.862, 17.725], [-5.248, 7.5, 17.736], [0.254, 5.284, 17.767], [-7.473, 13.076, 17.741], [-10.121, 15.653, 17.797], [-2.377, 2.638, 18.649], [-4.937, 5.234, 18.645], [-7.521, 7.823, 18.616], [-10.111, 10.444, 18.658], [-12.75, 13.006, 18.674], [1.083, 3.514, 19.496], [-1.506, 6.098, 19.46], [-4.071, 8.697, 19.454], [-6.665, 11.28, 19.453], [-9.266, 13.881, 19.483], [-0.591, 1.837, 20.438], [-3.167, 4.427, 20.415], [-5.758, 7.019, 20.42], [-8.344, 9.609, 20.407], [-10.943, 12.202, 20.427], [0.783, 5.804, 20.456], [-1.795, 8.388, 20.432], [-4.381, 10.979, 20.404], [-6.97, 13.568, 20.439], [-9.58, 16.165, 20.475], [-0.886, 4.128, 21.395], [-3.47, 6.718, 21.381], [-6.056, 9.312, 21.37], [-8.649, 11.895, 21.378], [-11.258, 14.487, 21.401], [2.567, 4.989, 22.218], [-0.018, 7.586, 22.205], [-2.608, 10.173, 22.194], [-5.195, 12.758, 22.189], [-7.793, 15.344, 22.203], [-0.074, 2.349, 23.154], [-2.663, 4.944, 23.142], [-5.25, 7.532, 23.135], [-7.838, 10.11, 23.136], [-10.434, 12.699, 23.139], [0.28, 5.299, 23.176], [-2.305, 7.891, 23.163], [-4.894, 10.477, 23.157], [-7.485, 13.058, 23.163], [-10.082, 15.652, 23.178], [-2.361, 2.654, 24.115], [-4.949, 5.242, 24.116], [-7.544, 7.822, 24.112], [-10.13, 10.407, 24.111], [-12.726, 13.014, 24.114], [1.09, 3.518, 24.934], [-1.491, 6.11, 24.929], [-4.088, 8.694, 24.929], [-6.676, 11.272, 24.926], [-9.272, 13.869, 24.924], [-0.582, 1.836, 25.884], [-3.155, 4.43, 25.867], [-5.768, 7.023, 25.853], [-8.355, 9.594, 25.863], [-10.948, 12.186, 25.85], [0.798, 5.806, 25.9], [-1.797, 8.39, 25.889], [-4.393, 10.973, 25.906], [-6.987, 13.553, 25.888], [-9.584, 16.166, 25.882], [-0.846, 4.135, 26.855], [-3.472, 6.71, 26.841], [-6.068, 9.323, 26.866], [-8.662, 11.873, 26.844], [-11.263, 14.483, 26.825], [2.589, 4.999, 27.691], [-0.002, 7.584, 27.666], [-2.633, 10.191, 27.663], [-5.199, 12.771, 27.683], [-7.811, 15.318, 27.633]]}, "structure_relaxed_in_r2scan": {"lattice_angstrom": [[4.319, 4.319, 0.0], [-12.957, 12.957, 0.0], [6.305, -6.558, 44.669]], "species": ["Pd", "Pd", "Pd", "Pd", "Pd", "Pd", "Pd", "Pd", "Pd", "Pd", "Si", "Si", "Si", "Si", "Si", "Si", "Si", "Si", "Si", "Si", "Pd", "Pd", "Pd", "Pd", "Pd", "Pd", "Pd", "Pd", "Pd", "Pd", "In", "In", "Pd", "In", "In", "In", "In", "In", "As", "As", "As", "As", "As", "As", "In", "In", "In", "In", "In", "In", "As", "As", "As", "As", "As", "As", "In", "In", "In", "In", "In", "In", "As", "As", "As", "As", "As", "As", "In", "In", "In", "In", "In", "In", "As", "As", "As", "As", "As", "As", "In", "In", "In", "In", "In", "In", "As", "As", "As", "As", "As", "As", "In", "In", "In", "In", "In", "In", "As", "As", "As", "As", "As", "As", "In", "In", "In", "In", "In", "In", "As", "As", "As", "As", "As", "As", "In", "In", "In", "In", "In", "In", "As", "As", "As", "As", "As", "As", "In", "In", "In", "In", "In", "In", "In", "As", "Pd", "Pd", "Pd", "Pd", "Pd", "Pd", "Pd", "Pd", "Pd", "Pd", "Si", "Si", "Si", "Si", "Si", "Si", "Si", "Si", "Si", "Si", "Pd", "Pd", "Pd", "Pd", "Pd", "Pd", "Pd", "Pd", "Pd", "Pd", "Si", "Si", "Si", "Si", "Si", "Si", "Si", "Si", "Si", "Si", "Pd", "Pd", "Pd", "Pd", "Pd", "Pd", "Pd", "Pd", "Pd", "Pd", "Si", "Si", "Si", "Si", "Si", "Si", "Si", "Si", "Si", "Si", "Pd", "Pd", "Pd", "Pd", "Pd", "Pd", "Pd", "Pd", "Pd", "Pd", "Si", "Si", "Si", "Si", "Si", "Si", "Si", "Si", "Si", "Si", "Pd", "Pd", "Pd", "Pd", "Pd", "Pd", "Pd", "Pd", "Pd", "Pd", "Si", "Si", "Si", "Si", "Si", "Si", "Si", "Si", "Si", "Si"], "cartesian_positions_angstrom": [[-11.56, 14.108, -16.15], [-3.816, 6.319, -16.138], [-8.884, 11.443, -16.118], [-1.181, 3.712, -16.151], [-3.426, 9.279, -16.121], [-8.577, 14.48, -16.101], [-6.385, 8.97, -16.116], [-0.812, 6.669, -16.093], [-5.952, 11.887, -16.068], [1.766, 4.127, -16.043], [-11.169, 11.754, -15.099], [-6.096, 6.652, -15.081], [-3.562, 4.108, -15.013], [-8.552, 9.249, -14.899], [-0.796, 1.437, -14.926], [-2.667, 7.486, -14.305], [-10.389, 15.268, -14.301], [-7.77, 12.654, -14.236], [-5.258, 10.102, -14.2], [-0.101, 4.822, -14.154], [-1.862, 3.214, -13.585], [-9.435, 11.04, -13.48], [-11.815, 13.453, -13.523], [-4.378, 5.94, -13.482], [-6.782, 8.307, -13.459], [-8.148, 14.89, -13.434], [-3.002, 9.739, -13.468], [-0.464, 7.121, -13.411], [2.232, 4.543, -13.354], [-5.53, 12.324, -13.359], [-7.246, 10.708, -11.794], [-0.191, 1.961, -11.798], [-0.341, 4.702, -11.722], [-2.542, 6.513, -11.53], [-10.076, 14.831, -11.491], [-5.962, 6.515, -11.37], [-6.574, 15.017, -11.27], [1.154, 6.889, -11.285], [2.235, 4.319, -10.226], [-6.507, 8.731, -10.037], [-6.515, 12.726, -9.984], [-2.197, 8.66, -9.928], [-10.687, 12.875, -9.773], [-2.221, 4.473, -9.737], [-4.33, 12.867, -8.489], [-4.368, 8.757, -8.443], [0.134, 4.265, -8.473], [-0.01, 0.02, -8.43], [-8.537, 12.863, -8.277], [-0.146, 8.683, -8.252], [-8.631, 10.67, -6.85], [-8.635, 15.117, -6.881], [-4.341, 6.586, -6.866], [-4.319, 10.819, -6.837], [0.002, 2.158, -6.874], [0.014, 6.432, -6.888], [-2.16, 10.797, -5.344], [-6.478, 10.797, -5.344], [2.16, 6.478, -5.344], [-2.16, 6.478, -5.344], [-10.797, 10.797, -5.344], [2.16, 2.16, -5.344], [-6.478, 8.638, -3.818], [-6.478, 12.957, -3.818], [-2.16, 4.319, -3.818], [-2.16, 8.638, -3.818], [-10.797, 12.957, -3.818], [2.16, 4.319, -3.818], [0.0, 8.638, -2.29], [-4.319, 8.638, -2.29], [-8.638, 17.276, -2.29], [0.0, 4.319, -2.29], [-4.319, 12.957, -2.29], [-8.638, 12.957, -2.29], [-4.319, 6.478, -0.764], [-4.319, 10.797, -0.764], [0.0, 2.16, -0.764], [0.0, 6.478, -0.764], [-8.638, 10.797, -0.764], [-8.638, 15.116, -0.764], [2.16, 6.478, 0.764], [-2.16, 6.478, 0.764], [-10.797, 10.797, 0.764], [2.16, 2.16, 0.764], [-2.16, 10.797, 0.764], [-6.478, 10.797, 0.764], [-2.16, 4.319, 2.29], [-2.16, 8.638, 2.29], [-10.797, 12.957, 2.29], [2.16, 4.319, 2.29], [-6.478, 8.638, 2.29], [-6.478, 12.957, 2.29], [-8.638, 17.276, 3.818], [0.0, 4.319, 3.818], [-4.319, 12.957, 3.818], [-8.638, 12.957, 3.818], [0.0, 8.638, 3.818], [-4.319, 8.638, 3.818], [0.0, 2.16, 5.344], [0.0, 6.478, 5.344], [-8.638, 10.797, 5.344], [-8.638, 15.116, 5.344], [-4.319, 6.478, 5.344], [-4.319, 10.797, 5.344], [-10.797, 10.808, 6.888], [2.159, 2.182, 6.893], [-2.164, 10.768, 6.868], [-6.474, 10.804, 6.871], [2.162, 6.458, 6.865], [-2.169, 6.499, 6.878], [-2.176, 4.304, 8.348], [-6.506, 8.616, 8.366], [-6.373, 12.954, 8.393], [-2.261, 8.643, 8.426], [-10.873, 12.983, 8.428], [2.164, 4.338, 8.458], [-8.608, 12.945, 9.77], [-4.354, 4.318, 9.838], [-0.055, 4.341, 9.92], [-4.454, 8.606, 10.0], [-8.552, 8.552, 10.028], [-0.036, 0.076, 10.084], [-8.464, 15.029, 11.384], [-0.183, 6.505, 11.42], [-8.424, 10.857, 11.352], [-4.336, 6.39, 11.431], [-4.399, 10.734, 11.641], [-0.089, 2.314, 11.643], [-2.123, 9.891, 12.866], [-10.554, 10.798, 12.86], [-2.403, 2.698, 12.937], [-2.263, 6.411, 13.153], [-6.57, 11.498, 13.263], [-9.513, 13.953, 13.561], [1.294, 3.526, 13.62], [-6.898, 8.478, 13.625], [-2.983, 4.429, 14.978], [-8.438, 9.798, 15.038], [-0.561, 1.868, 15.049], [-7.051, 13.586, 15.003], [-10.887, 12.252, 15.078], [-4.257, 11.173, 15.077], [-1.865, 8.395, 15.072], [-5.6, 6.998, 15.108], [0.878, 5.788, 15.125], [-9.524, 16.194, 15.172], [-5.995, 9.387, 15.794], [-0.801, 4.155, 15.841], [-3.366, 6.642, 15.893], [-11.262, 14.517, 15.899], [-8.663, 11.98, 15.94], [-0.054, 7.56, 16.564], [-5.226, 12.773, 16.639], [-2.594, 10.134, 16.669], [2.544, 4.976, 16.728], [-7.821, 15.325, 16.686], [-4.864, 10.489, 17.68], [-7.83, 10.103, 17.709], [-2.675, 4.89, 17.7], [-0.099, 2.342, 17.725], [-10.453, 12.711, 17.736], [-2.263, 7.88, 17.73], [-5.234, 7.493, 17.747], [0.273, 5.304, 17.761], [-7.43, 13.083, 17.72], [-10.105, 15.684, 17.79], [-2.356, 2.643, 18.672], [-4.912, 5.243, 18.667], [-7.501, 7.837, 18.637], [-10.086, 10.457, 18.68], [-12.722, 13.025, 18.696], [1.102, 3.527, 19.485], [-1.486, 6.108, 19.453], [-4.055, 8.713, 19.441], [-6.647, 11.3, 19.449], [-9.248, 13.899, 19.462], [-0.572, 1.838, 20.432], [-3.149, 4.436, 20.404], [-5.737, 7.029, 20.422], [-8.331, 9.624, 20.406], [-10.929, 12.217, 20.419], [0.785, 5.807, 20.456], [-1.8, 8.385, 20.423], [-4.387, 10.971, 20.402], [-6.972, 13.572, 20.421], [-9.566, 16.158, 20.47], [-0.875, 4.113, 21.404], [-3.466, 6.706, 21.4], [-6.064, 9.3, 21.392], [-8.652, 11.894, 21.396], [-11.256, 14.492, 21.407], [2.57, 4.985, 22.191], [-0.012, 7.58, 22.187], [-2.604, 10.167, 22.18], [-5.201, 12.764, 22.174], [-7.79, 15.344, 22.185], [-0.071, 2.347, 23.154], [-2.652, 4.934, 23.136], [-5.25, 7.527, 23.124], [-7.836, 10.113, 23.128], [-10.439, 12.703, 23.137], [0.296, 5.3, 23.173], [-2.289, 7.892, 23.157], [-4.88, 10.488, 23.141], [-7.479, 13.069, 23.161], [-10.072, 15.661, 23.177], [-2.349, 2.662, 24.115], [-4.933, 5.245, 24.114], [-7.532, 7.833, 24.11], [-10.118, 10.417, 24.112], [-12.717, 13.024, 24.109], [1.109, 3.531, 24.911], [-1.481, 6.125, 24.897], [-4.079, 8.708, 24.89], [-6.658, 11.282, 24.896], [-9.261, 13.876, 24.894], [-0.565, 1.849, 25.856], [-3.155, 4.45, 25.868], [-5.745, 7.022, 25.837], [-8.345, 9.607, 25.843], [-10.932, 12.196, 25.852], [0.789, 5.814, 25.891], [-1.807, 8.392, 25.888], [-4.387, 10.969, 25.89], [-6.995, 13.553, 25.886], [-9.569, 16.149, 25.874], [-0.854, 4.136, 26.824], [-3.476, 6.706, 26.846], [-6.063, 9.308, 26.851], [-8.666, 11.868, 26.842], [-11.26, 14.482, 26.813], [2.591, 4.99, 27.63], [-0.008, 7.578, 27.635], [-2.624, 10.197, 27.632], [-5.194, 12.769, 27.636], [-7.8, 15.318, 27.622]]}}, {"contact_face": "(110)", "contact_strains_percent": [-0.4, -6.9], "area_angstrom2": 37.3, "formula": "As16In16Pd22Si18", "electron_barrier_eV": -0.47, "hole_barrier_eV": 0.72, "interface_energy_J_per_m2": 0.59, "rough_electron_barriers_at_the_semiconductors_upper_and_lower_faces_from_the_field_in_its_middle_eV": [-0.26, -0.67], "k_mesh": [4, 4, 1], "largest_force_eV_per_angstrom": 0.079, "relaxation_settled": true, "thickest_mixed_layer_angstrom": 0.7, "contact_atoms": 40, "contact_atoms_over_3.6_angstrom_from_the_semiconductors": 26, "structure_from_the_learned_potential": {"lattice_angstrom": [[4.319, 4.319, 0.0], [-4.319, 4.319, 0.0], [-0.402, 0.396, 39.307]], "species": ["Pd", "Pd", "Si", "Si", "Pd", "Pd", "Si", "Si", "Pd", "Pd", "In", "In", "Pd", "Pd", "As", "As", "In", "In", "As", "As", "In", "In", "As", "As", "In", "In", "As", "As", "In", "In", "As", "As", "In", "In", "As", "As", "In", "In", "As", "As", "In", "In", "As", "As", "Pd", "Pd", "Si", "Si", "Pd", "Pd", "Si", "Si", "Pd", "Pd", "Si", "Si", "Pd", "Pd", "Si", "Si", "Pd", "Pd", "Si", "Si", "Pd", "Pd", "Si", "Si", "Pd", "Pd", "Si", "Si"], "cartesian_positions_angstrom": [[0.884, 0.992, -16.097], [0.99, 5.285, -15.985], [3.091, 4.202, -15.469], [1.011, 7.477, -14.946], [-1.187, 6.275, -14.694], [-1.15, 2.09, -14.516], [-0.068, 4.258, -13.884], [1.034, 1.942, -13.534], [2.164, 4.11, -13.193], [-2.294, 4.143, -13.004], [-0.01, 7.009, -11.988], [-1.087, 1.851, -11.514], [0.069, 4.43, -11.345], [1.758, 2.019, -11.246], [-2.238, 4.132, -10.12], [2.23, 4.138, -10.003], [-0.058, 4.357, -8.464], [-4.281, 4.32, -8.335], [0.001, 2.205, -6.91], [0.001, 6.45, -6.88], [-2.16, 2.16, -5.344], [2.16, 2.16, -5.344], [-2.16, 4.319, -3.818], [2.16, 4.319, -3.818], [4.319, 4.319, -2.29], [0.0, 4.319, -2.29], [0.0, 2.16, -0.764], [0.0, 6.478, -0.764], [-2.16, 2.16, 0.764], [2.16, 2.16, 0.764], [-2.16, 4.319, 2.29], [2.16, 4.319, 2.29], [4.319, 4.319, 3.818], [0.0, 4.319, 3.818], [0.0, 2.16, 5.344], [0.0, 6.478, 5.344], [2.169, 6.52, 6.866], [-2.169, 6.449, 6.86], [2.173, 4.319, 8.338], [-2.235, 4.327, 8.456], [0.016, 4.375, 9.815], [-0.118, 8.536, 10.008], [0.072, 2.204, 11.319], [0.325, 6.37, 11.586], [2.348, 2.717, 12.71], [-1.919, 2.852, 12.849], [-0.896, 5.018, 13.286], [0.226, 2.723, 13.726], [1.322, 4.828, 14.321], [-3.008, 4.935, 14.404], [3.485, 3.786, 14.51], [1.389, 7.053, 15.184], [-0.83, 1.644, 15.717], [-0.752, 5.964, 15.753], [0.317, 3.818, 16.268], [1.363, 1.569, 16.737], [-1.858, 3.762, 17.221], [2.508, 3.735, 17.234], [0.306, 6.946, 17.733], [2.571, 5.906, 18.25], [0.367, 0.472, 18.748], [0.392, 4.757, 18.745], [1.512, 2.643, 19.24], [-1.773, 4.688, 19.77], [-0.646, 2.575, 20.275], [-0.625, 6.861, 20.257], [1.488, 5.744, 20.773], [3.752, 4.704, 21.258], [-2.76, 3.59, 21.78], [1.603, 3.575, 21.812], [-1.609, 5.761, 22.263], [-0.582, 3.538, 22.81]]}, "structure_relaxed_in_r2scan": {"lattice_angstrom": [[4.319, 4.319, 0.0], [-4.319, 4.319, 0.0], [-0.417, 0.389, 39.317]], "species": ["Pd", "Pd", "Si", "Si", "Pd", "Pd", "Si", "Si", "Pd", "Pd", "In", "In", "Pd", "Pd", "As", "As", "In", "In", "As", "As", "In", "In", "As", "As", "In", "In", "As", "As", "In", "In", "As", "As", "In", "In", "As", "As", "In", "In", "As", "As", "In", "In", "As", "As", "Pd", "Pd", "Si", "Si", "Pd", "Pd", "Si", "Si", "Pd", "Pd", "Si", "Si", "Pd", "Pd", "Si", "Si", "Pd", "Pd", "Si", "Si", "Pd", "Pd", "Si", "Si", "Pd", "Pd", "Si", "Si"], "cartesian_positions_angstrom": [[0.891, 0.985, -16.094], [0.982, 5.274, -15.987], [3.093, 4.214, -15.437], [0.99, 7.477, -14.916], [-1.203, 6.281, -14.687], [-1.158, 2.119, -14.538], [-0.061, 4.302, -13.834], [1.018, 1.94, -13.52], [2.176, 4.113, -13.149], [-2.279, 4.159, -13.002], [0.043, 6.992, -11.93], [-0.994, 1.834, -11.536], [0.012, 4.403, -11.303], [1.802, 2.036, -11.231], [-2.316, 4.116, -10.132], [2.221, 4.2, -10.021], [-0.112, 4.372, -8.482], [-4.326, 4.318, -8.32], [0.004, 2.22, -6.904], [-0.002, 6.454, -6.862], [-2.16, 2.16, -5.344], [2.16, 2.16, -5.344], [-2.16, 4.319, -3.818], [2.16, 4.319, -3.818], [4.319, 4.319, -2.29], [0.0, 4.319, -2.29], [0.0, 2.16, -0.764], [0.0, 6.478, -0.764], [-2.16, 2.16, 0.764], [2.16, 2.16, 0.764], [-2.16, 4.319, 2.29], [2.16, 4.319, 2.29], [4.319, 4.319, 3.818], [0.0, 4.319, 3.818], [0.0, 2.16, 5.344], [0.0, 6.478, 5.344], [2.169, 6.53, 6.876], [-2.168, 6.449, 6.868], [2.177, 4.321, 8.33], [-2.26, 4.33, 8.46], [0.007, 4.361, 9.809], [-0.146, 8.518, 10.065], [0.122, 2.196, 11.3], [0.346, 6.34, 11.568], [2.385, 2.731, 12.68], [-1.914, 2.797, 12.868], [-0.897, 5.0, 13.268], [0.262, 2.72, 13.686], [1.311, 4.824, 14.283], [-2.99, 4.946, 14.392], [3.48, 3.822, 14.511], [1.361, 7.059, 15.17], [-0.841, 1.691, 15.657], [-0.767, 5.984, 15.736], [0.296, 3.862, 16.26], [1.33, 1.565, 16.722], [-1.884, 3.781, 17.212], [2.485, 3.768, 17.194], [0.268, 6.961, 17.752], [2.61, 5.921, 18.2], [0.38, 0.477, 18.796], [0.386, 4.773, 18.73], [1.518, 2.681, 19.238], [-1.766, 4.646, 19.78], [-0.637, 2.563, 20.291], [-0.636, 6.833, 20.264], [1.47, 5.725, 20.796], [3.777, 4.686, 21.254], [-2.751, 3.568, 21.815], [1.617, 3.559, 21.811], [-1.612, 5.761, 22.298], [-0.571, 3.51, 22.797]]}}], "notes_on_the_results": {"notes": ["at electron barriers under 0.11 eV the Fermi level is inside r²SCAN's own conduction band, whose electrons may hold the barrier up", "the search could add or remove atoms at the chemical potentials given, as if from a reservoir, and the interface energy includes what that gained; had the two crystals been their only source, with pure elements left over, the same cells would give 1.20 J/m², or less if those elements reacted in turn"]}, "run_times": ["structure search with the learned potential PET-MAD, 3 runs (72 to 236 atoms): 441 to 1,336 s each on 16 vCPUs (AMD EPYC).", "r²SCAN relaxation in our DFT code, 2 runs (216 to 236 atoms): 463 to 617 s each on 60 vCPUs (AMD EPYC).", "r²SCAN single point in our DFT code (216 atoms): 517 s on 60 vCPUs (AMD EPYC).", "r²SCAN single point in our DFT code (236 atoms): 533 s on 60 vCPUs (Intel Xeon).", "r²SCAN relaxation in our DFT code (72 atoms): 55 s on 16 vCPUs (AMD EPYC).", "r²SCAN single point in our DFT code (72 atoms): 79 s on 16 vCPUs (Intel Xeon)."]}